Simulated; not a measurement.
{"molecule": "SnCl4(NCMe)", "what": "The cross section and rate for the ionisation of (acetonitrile)tetrachlorotin by electrons, with its polarisability, in the gas", "formula": "C2H3Cl4NSn", "ligands": {"NCMe": "acetonitrile"}, "about": "Each species is calculated as one molecule in vacuum, in its lowest form found. Molecules are chosen to fill series, and some have never been made.", "series": ["The ions of MCl4(NCMe), in the gas", "The ions of SnCl4L (L neutral), in the gas"], "method": {"structure": "The lowest form found of the neutral, a singlet, from starts that the learned potential OrbMol-v2 proposed. It was relaxed in ωB97X-D3(BJ), in PySCF.", "cross_section": "The binary-encounter-Bethe (BEB) model of Kim and Rudd (Phys. Rev. A 50, 3954), a formula with no fitted constant, on the binding and kinetic energies of Hartree–Fock orbitals from PySCF 2.15.1. Those are in def2-TZVP. The level with the largest share (93%) of the orbital that ωB97X-D3(BJ)'s ion lacks is moved to ωB97M-V's vertical ionisation energy, as is any that lies above that, and the others keep Hartree–Fock's energies, which are often too deep. The rates depend strongly on those levels, so they're rougher than the peak. It's the total over all the ions that a collision gives, but leaves out excitation followed by autoionisation. Orbitals of like energies are listed together. Atoms beyond Ne have that basis uncontracted, and SBKJC core potentials, after Huo and Kim (Chem. Phys. Lett. 319, 576). Ionisation from those cores is left out.", "on_G₀W₀'s_levels": "The same sum, on ωB97X-D3(BJ)'s orbitals in that basis, with their binding energies from PySCF's G₀W₀ (density-fitted, by analytic continuation), and with no level moved. Each estimates a band of the photoelectron spectrum, without spin–orbit coupling, though beyond about 20 eV a real band often breaks up into satellites. Levels that DFT puts deeper than 40 eV only keep DFT's energies, and are marked so. A level's make-up is Löwdin's, in the free atoms' orbitals.", "dipole_and_polarisability": "ωB97M-V without its VV10 term, in PySCF, with all electrons in x2c-TZVPPall and diffuse functions. The polarisability is the electronic part alone, from the dipole in small static fields."}, "checks_against_measurements": ["On 13 measured peak cross sections of main-group molecules (etchants, CO2 and halides of Si, Ga, Ge and Sn), BEB on Hartree–Fock's levels is off by a mean of 1.54 Å² (20.6%), and it misses the limits that were set beforehand (20% in values, 50% in their differences, and 85% of those with the right sign). Its mean signed error is -9.8%, and its largest is 3.71 Å². Its differences between related molecules are 38% off, and 10 of the 11 that are clearly not zero have the right sign. On those 13, BEB on G₀W₀'s levels is off by 22.7%, and misses the limits too. On 7 more (alcohols, oxides of nitrogen and C2H2), which are too few to judge, the two are off by 12.5% and 20.6%, or 16.1% and 19.5% with a rough value for SiMe4.", "The rates, and the cross sections away from the peak, aren't checked.", "On 240 measured photoelectron bands up to 20 eV, of 50 small closed-shell molecules with no metal (matched in order), G₀W₀ is off by a mean of 0.24 eV (1.6%) and at most 1.0 eV, which passes the limit of 3% that was set beforehand. On 58 measured first bands of closed shells, many with heavy atoms, G₀W₀ is off by a mean of 0.15 eV (1.3%) and at most 0.5 eV, which passes the limit of 3% that was set beforehand. Radicals' aren't checked.", "On 16 measured polarisabilities (of hydrides, halides, three metallocenes and OsO4), ωB97M-V is off by a mean of 0.31 Å³ (3.6%), which passes the limit of 6% that was set beforehand, as do its trends. It had no case like this one, so this counts as unchecked."], "vertical_ionisation_energy_eV": {"ωB97M-V": 10.95, "PBE0-D3(BJ)": 10.5, "r²SCAN-D4": 10.12, "B2GP-PLYP-D3(BJ)": 10.95}, "Hartree–Fock_orbitals_[binding_eV,kinetic_eV,electrons]": [[12.0, 24.3, 4, "moved to the ionisation energy"], [12.4, 24.1, 4], [12.8, 23.8, 8], [13.5, 27.0, 2], [14.2, 32.0, 4], [14.7, 23.6, 4], [17.0, 31.0, 2], [18.1, 26.9, 4], [18.7, 29.8, 2], [20.3, 40.6, 2], [28.7, 14.8, 2], [29.3, 14.5, 4], [29.3, 38.2, 2], [30.1, 13.0, 2], [34.9, 60.6, 2], [308.2, 435.8, 4], [425.0, 602.0, 2]], "BEB_cross_section_Å²": {"12 eV": 0.258, "15 eV": 2.46, "20 eV": 7.49, "30 eV": 14.5, "50 eV": 20.2, "70 eV": 21.3, "100 eV": 20.6, "200 eV": 16.0, "500 eV": 9.25, "1000 eV": 5.56}, "its_peak": {"eV": 72, "Å²": 21.3}, "BEB_rate_coefficient_for_Maxwellian_electrons_m³_per_s": {"kT = 2 eV": {"value": 3.3e-16, "with_the_methods'_highest_and_lowest_ionisation_energies": [3.3e-16, 4.3e-16]}, "kT = 3 eV": {"value": 3.4e-15, "with_the_methods'_highest_and_lowest_ionisation_energies": [3.4e-15, 4e-15]}, "kT = 5 eV": {"value": 2.5e-14, "with_the_methods'_highest_and_lowest_ionisation_energies": [2.5e-14, 2.8e-14]}, "kT = 10 eV": {"value": 1.4e-13, "with_the_methods'_highest_and_lowest_ionisation_energies": [1.4e-13, 1.5e-13]}}, "on_G₀W₀'s_levels": {"G₀W₀_levels_[binding_eV,kinetic_eV,electrons,make-up]": [[11.2, 24.5, 4, "99% Cl 3p"], [11.6, 24.6, 4, "99% Cl 3p"], [12.0, 23.6, 8, "96% Cl 3p"], [12.5, 29.8, 2, "76% Cl 3p"], [13.6, 32.5, 4, "33% N 2p, 31% Cl 3p"], [13.9, 25.2, 4, "57% Cl 3p"], [15.4, 36.5, 2, "35% N 2p, 28% Cl 3p"], [17.2, 23.6, 2, "34% Cl 3p, 21% Sn 5s"], [17.2, 27.7, 4, "63% C 2p, 26% H 1s"], [18.5, 39.2, 2, "41% C 2p"], [24.2, 14.9, 2, "90% Cl 3s"], [24.8, 14.6, 4, "87% Cl 3s"], [25.5, 12.8, 2, "78% Cl 3s"], [26.1, 39.6, 2, "46% C 2s, 24% C 2p"], [29.9, 61.5, 2, "42% N 2s, 29% C 2s"], [282.0, 435.3, 4, "99% C 1s", "DFT's"], [393.6, 601.3, 2, "99% N 1s", "DFT's"]], "BEB_cross_section_Å²": {"12 eV": 0.27, "15 eV": 3.34, "20 eV": 8.99, "30 eV": 16.7, "50 eV": 22.7, "70 eV": 23.7, "100 eV": 22.7, "200 eV": 17.5, "500 eV": 10.0, "1000 eV": 6.02}, "its_peak": {"eV": 69, "Å²": 23.7}, "BEB_rate_coefficient_for_Maxwellian_electrons_m³_per_s": {"kT = 2 eV": 4.3e-16, "kT = 3 eV": 4.2e-15, "kT = 5 eV": 3.1e-14, "kT = 10 eV": 1.7e-13}, "agreement": "Its first level, at 11.20 eV, is 2% above ωB97M-V's vertical ionisation energy without its spin–orbit shift. Its peak is 11% above that on Hartree–Fock's levels, and its rate at kT = 3 eV is 26% above theirs."}, "in_ωB97M-V": {"dipole_moment_D": 8.22, "mean_polarisability_Å³": 18.5}, "atoms_in_ωB97X-D3(BJ)_Å": "Sn 0.000 0.000 0.000; Cl -0.356 2.284 0.030; Cl -0.046 -0.456 2.245; Cl 2.043 -0.089 -1.032; Cl -1.809 -0.679 -1.232; C 0.705 -5.098 -0.051; C 0.525 -3.652 -0.039; N 0.382 -2.518 -0.029; H 1.639 -5.345 -0.558; H -0.129 -5.564 -0.578; H 0.739 -5.469 0.974", "run_times": ["ωB97X-D3(BJ) relaxations of a neutral species, with its vibrations, and its single points in four functionals and with spin–orbit coupling, and its ions at that structure, its Hartree–Fock orbitals and its dipole in small fields, in PySCF (11 atoms): 1,672 s on 8 vCPUs (AMD EPYC).", "ωB97X-D3(BJ) single points of a neutral and its cation, with the neutral's Hartree–Fock orbitals and G0W0 levels, in PySCF (11 atoms): 233 s on 8 vCPUs (AMD EPYC)."]}